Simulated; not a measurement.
{"formula": "Ca4Sb3", "space_group": "Pbam", "property": "spin–orbit splittings at the band edges", "method": {"name": "r²SCAN with spin–orbit coupling", "program": "dft", "known_error": "In our tests on 11 semiconductors with no atom heavier than tellurium, r²SCAN's split-off energies were typically 5% under the measured ones (in Carrier and Wei, arXiv:cond-mat/0403409), while its gaps are usually too narrow, and its spin splittings have had only one test against measurement (Sakano et al., arXiv:1205.3005)."}, "notes": ["The bands, and so the gap, were made self-consistent with spin–orbit coupling, with no atom moved.", "The crystal has an inversion, which with time reversal keeps every level twofold, so no band's spins are split.", "Coordinates of k are in the reciprocal axes of the conventional cell."], "caution": "The crystal's structure or ground state is in some doubt; see the notes after the results.", "values": {"r²SCAN_gap_without_the_coupling_eV": 0.38, "r²SCAN_gap_with_the_coupling_eV": 0.34, "valence_top_at": "Γ", "conduction_bottom_at": "zone-boundary point k = (0, 0, 0.5)", "valence_spin_splitting_meV": 0, "valence_spin_splitting_coefficient_α_eV_Å": 0, "conduction_spin_splitting_meV": 0, "conduction_spin_splitting_coefficient_α_eV_Å": 0}, "structure": {"cell": {"a": 12.188, "b": 12.602, "c": 11.091}, "sites": [["Ca", "4e", 0, 0, 0.1895], ["Ca", "4g", 0.1006, 0.2925, 0], ["Ca", "4g", 0.2245, 0.5772, 0], ["Ca", "4h", 0.1306, 0.1483, 0.5], ["Ca", "8i", 0.0875, 0.7367, 0.2656], ["Ca", "8i", 0.1813, 0.4381, 0.3253], ["Sb", "4f", 0, 0.5, 0.1304], ["Sb", "4g", 0.1374, 0.8548, 0], ["Sb", "4h", 0.0396, 0.6082, 0.5], ["Sb", "4h", 0.1308, 0.8879, 0.5], ["Sb", "8i", 0.1677, 0.1762, 0.2332]], "relaxed_in": "r²SCAN+rVV10", "starting_structure": "a guess, made by putting other elements into another crystal's structure, and relaxing or resizing it with learned potentials"}, "ground_state": {"method": "r²SCAN+rVV10", "program": "dft", "energy_above_hull_meV_per_atom": 0, "magnetic_order": "none"}, "notes_on_the_results": {"notes": ["Without the coupling, neither edge is a threefold level that lies clear of the other bands, so no split-off energy is given.", "The remaining notes are on the crystal's structure and ground state.", "In r²SCAN+rVV10, a gap as narrow as this crystal's is often half the real one, or less."]}, "run_times": {"this_property": ["r²SCAN single point, 2 runs (56 atoms): 23 s (8 k-points) and 65 s (36 k-points) on 16 vCPUs (Intel Xeon).", "r²SCAN single point with band energies, 3 runs (56 atoms, 3×3×3 k-mesh): from 85 s (bands at 7 k-points) to 3.6 min (bands at 47 k-points) on 16 vCPUs (Intel Xeon), summing to 7.0 min.", "r²SCAN+SOC single point with band energies (56 atoms, 3×3×3 k-mesh, with a search for the band edges over many further k-points): 9.2 min on 16 vCPUs (Intel Xeon).", "Together these used 4.7 vCPU-hours."]}}